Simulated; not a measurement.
{"formula": "Sr2Al3Si4", "space_group": "Cmce", "property": "orbital make-up of the electronic states", "method": {"name": "r²SCAN, with Löwdin's projections of the states", "program": "our DFT code", "known_error": "In our tests on 61 crystals, our DFT code and VASP agreed within 0.05 eV on a centre and 1 point on a share nine times in ten, but another choice of orbitals often changes a share by 10 to 60% of itself, and typically moves a centre by 0.1 eV, or by 0.3 for an early metal's d and 0.7 for a metal's p."}, "notes": ["Our DFT code projects the states on free atoms' orbitals, made orthogonal by Löwdin's method, and our own script averages over energy, so counts and shares are approximate.", "A shell's centre is the mean energy of the middle 80% of its filled states, over all its element's atoms, and its marks are the means around their 10% and 90% points. Its count includes its share of the bonds, so a formally empty shell has one too.", "Energies are from the Fermi level, and states are counted down to −17 eV. A shell may have gaps between its marks, so its centre is a mean and needn't be a level. Weight in a distant band can pull a mark far out, and the centre too.", "Densities of states are of both spins, and are converged to about 5%, except beside narrow peaks and in dips. Those at the Fermi level are averaged over about 0.1 eV, so beside a steep edge they take in its tail.", "The rest of the states lies in shells that aren't named, such as most elements' outer s, or in no orbital, as between the atoms. Most metals' empty p shells aren't projected on, so their neighbours' counts and shares take in part of that weight.", "The empty d shell of Sr is projected on for the shares, and not for the counts.", "The d shell of Sr is wide enough to take in part of the neighbours' states, so its weight at the Fermi level can be too high."], "values": {"filled_shells": {"Al 3p": {"electrons_per_atom": 2.1, "centre_eV": -4.17, "lower_mark_eV": -8.9, "upper_mark_eV": -1.1}, "Si 3p": {"electrons_per_atom": 3.1, "centre_eV": -2.61, "lower_mark_eV": -6.2, "upper_mark_eV": -0.5}}, "states_at_the_fermi_level_per_eV_per_atom": 0.34, "mean_states_per_eV_per_atom_in_ranges_from_the_fermi_level": {"−1.5 to 0 eV": 0.44, "−0.3 to 0 eV": 0.34, "0 to 0.3 eV": 0.27, "0 to 1.5 eV": 0.27}, "shares_at_the_fermi_level_percent": {"Si 3p": 64, "Sr 4d": 14, "Al 3p": 9, "the rest": 13}, "states_at_the_fermi_level_per_eV_per_atom_of_its_element": {"Sr 4d": 0.22, "Al 3p": 0.091, "Si 3p": 0.49}}, "structure": {"cell": {"a": 5.957, "b": 15.501, "c": 7.879}, "sites": [["Sr", "8f", 0, 0.1108, 0.4113], ["Al", "4a", 0, 0, 0], ["Al", "8e", 0.25, 0.2828, 0.25], ["Si", "8e", 0.25, 0.4441, 0.25], ["Si", "8f", 0, 0.1893, 0.0447]], "relaxed_in": "r²SCAN", "starting_structure": "a calculated one from the Alexandria database"}, "ground_state": {"method": "r²SCAN", "program": "our DFT code", "energy_above_hull_meV_per_atom": 156, "magnetic_order": "none"}, "notes_on_the_results": {"notes": ["Within 1.5 eV of the Fermi level the density of states, per eV and atom and averaged over about 0.1 eV, is highest (0.51) at −1.25 eV. Within 1.5 eV of the Fermi level it is lowest (0.15) at +0.50 eV."]}, "run_times": {"this_property": ["Our DFT code, r²SCAN single point with density of states, 2 runs (18 atoms, 245 k-points, 1,296-point k-mesh for the density of states): 47 to 62 s each on 16 vCPUs (Intel Xeon).", "Of these, the runs added for the analysis of the shells (methods run: r²SCAN) used 13 vCPU-minutes.", "Of these, the runs added for the analysis of the Fermi level (methods run: r²SCAN) used 17 vCPU-minutes.", "A calculation may also rest on runs that weren't added for it."]}}